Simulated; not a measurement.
{"formula": "FeIr2", "space_group": "C2/m", "property": "Bader charges", "method": {"name": "r²SCAN, with Bader's analysis of the density", "program": "our DFT code", "known_error": "In our tests on over 100 crystals, our DFT code's and VASP's mean charges of an element differed by 0.01 e in the median, and by about 0.3 e at most, in perchlorates, where our DFT code's match a calculation with all the electrons."}, "notes": ["Sites are numbered by element in the order of the structure's list, and are given only where an element's atoms differ by 0.05 e or more.", "A Bader charge is not an oxidation state: in a salt it's usually smaller, and in an alloy it also counts how the atoms share the space.", "Our own script averages the atoms' charges, and gives any maximum of the density on a bond between two like atoms of a non-metal or metalloid to those atoms.", "Electrons between the atoms, as in an electride, count as an atom's unless the density has a maximum there.", "The values leave out spin–orbit coupling.", "The remaining notes are on the crystal's structure and ground state.", "r²SCAN puts the magnetic metals Cr, Fe and Co too low in energy beside many of their compounds, so one that has been made can seem unstable, most of all where that element is among its competing phases.", "r²SCAN can give a metal moments that are too large, or that the real one lacks, and can choose the wrong order."], "structure": {"cell": {"a": 8.562, "b": 3.795, "c": 5.35, "beta": 110.37}, "sites": [["Fe", "4i", 0.1642, 0, 0.082], ["Ir", "4i", 0.1698, 0, 0.5889], ["Ir", "4i", 0.4946, 0, 0.2444]], "relaxed_in": "r²SCAN", "starting_structure": "a calculated one from the Alexandria database"}, "values": {"mean_charges_e": {"Fe": 0.73, "Ir": -0.37}, "charges_of_unlike_sites_e": {"Ir1": -0.32, "Ir2": -0.42}, "mean_basin_volumes_Å3": {"Fe": 9.5, "Ir": 15.6}}, "ground_state": {"method": "r²SCAN", "program": "our DFT code", "energy_above_hull_meV_per_atom": 65, "magnetic_order": "antiferromagnetic"}, "notes_on_the_results": {"notes": ["The remaining notes are on the crystal's structure and ground state.", "Another structure of this formula, one from Alexandria in space group C2/m too but with its atoms arranged differently, lies 15 meV per atom below the crystal."]}, "run_times": {"this_property": ["Our DFT code, r²SCAN single point with Bader charges (12 atoms, 600 k-points, spin-polarised): 65 s on 16 vCPUs (AMD EPYC)."]}}